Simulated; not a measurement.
{"material": "amorphous Si₆₄Al₃₆ oxynitride with 27% N", "family": "silicate, aluminate and oxynitride glasses", "design": {"Al": 36, "Mg": 0, "Sr": 0, "La": 0, "Y": 0, "Sc": 0, "Ta": 0, "Ti": 0, "nitrogen": 27}, "nominal_atomic_percent": {"Si": 24.58, "Al": 13.83, "O": 44.96, "N": 16.63}, "method": "A learned potential (a NEP fitted to r²SCAN) cooled 16 melts of about 401 atoms from 3921 K at 7 K/ps in LAMMPS. Anions were kept from pairing in the melts, and any percentage of N in the name is of the anions. The densities and neighbours are the potential's, at 300 K, over the 16 that stayed amorphous. The mean coordination counts the anions around a cation, which lie within 2.4 Å of Al and 2.1 Å of Si, or 0.1 Å more for nitrogen. The neighbours are counted in the same way. The rest are means over small cells, which the potential quenched faster. r²SCAN in the DFT code relaxed the atoms without spin, in a cell whose volume the potential had set, and HSE06 was run on the result. A gap lies between a cell's highest filled and lowest empty levels at Γ, so tail and defect states count. The formation energy is from the elements' crystals and O₂ and N₂ molecules, with no correction. The quench is many orders of magnitude faster than any real melt's, and the glass has no hydrogen or pores, so a deposited film may be denser or lighter. This composition may crystallise, unmix or lose nitrogen when it is really melted.", "check_against_measurements": {"summary": "This method's density was compared with 56 measurements on bulk silicate, aluminate and oxynitride glasses, of which 23 were new after the potential's last refit. It was 4% low on average and 11% low at worst, in the only glass with Ta, and a change between two glasses was off by 3.7% (root mean square). Only one glass had Ti, and every one with nitrogen also had Mg, Sr, Sc, Y or La. The number density is the same quantity over the known mean mass, so it has the same errors. No deposited film was compared, and nor was any gap, formation energy or coordination number.", "properties": {"density": {"bar": "met", "least_change_taken_as_resolved": "8%"}, "number density": {"bar": "met", "least_change_taken_as_resolved": "8%"}}}, "density_g_per_cm3": {"mean": 2.674, "standard_error": 0.011}, "atoms_per_nm3": {"mean": 79.903, "standard_error": 0.341}, "mean_coordination": {"mean": 4.093, "standard_error": 0.006}, "formation_energy_ev_per_atom": {"mean": -2.4, "standard_error": 0.011}, "r2scan_gap_ev": {"mean": 3.572, "standard_error": 0.121}, "hse06_gap_ev": {"mean": 4.513, "standard_error": 0.119}, "each_glass_density_g_per_cm3": [2.649, 2.736, 2.666, 2.716, 2.671, 2.64, 2.695, 2.641, 2.635, 2.742, 2.586, 2.615, 2.704, 2.66, 2.723, 2.713], "neighbours": {"Al": {"O": {"number": 3.196, "distance_angstrom": 1.829}, "N": {"number": 1.061, "distance_angstrom": 1.891}}, "Si": {"O": {"number": 2.496, "distance_angstrom": 1.644}, "N": {"number": 1.505, "distance_angstrom": 1.728}}}, "small_cells": {"asked": 6, "relaxed": 6, "with_hse06": 6, "whose_relaxation_ended_early": 0, "with_crystalline_order": 0}, "run_times": ["a learned potential's quench at 7 K/ps in LAMMPS, 4 melts to a run, 4 runs (401 atoms): 4,403 to 4,425 s each on 4 vCPUs (AMD EPYC).", "a learned potential's quench of 6 small cells in LAMMPS (78 atoms): 207 s on 4 vCPUs (AMD EPYC).", "r²SCAN relaxation, 6 runs (78 to 81 atoms): 16 to 38 s each on 16 vCPUs (AMD EPYC).", "r²SCAN single point, 6 runs (78 to 81 atoms): 5 to 12 s each on 16 vCPUs (AMD EPYC, Intel Xeon).", "HSE06 single point, 6 runs (78 to 81 atoms): 13 to 24 s each on 16 vCPUs (AMD EPYC, Intel Xeon)."]}